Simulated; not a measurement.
{"formula": "PbInF4", "space_group": "P-1", "property": "orbital make-up of the electronic states", "method": {"name": "r²SCAN, with Löwdin's projections of the states", "program": "our DFT code", "known_error": "In our tests on 61 crystals, our DFT code and VASP agreed within 0.05 eV on a centre and 1 point on a share nine times in ten, but another choice of orbitals often changes a share by 10 to 60% of itself, and typically moves a centre by 0.1 eV, or by 0.3 for an early metal's d and 0.7 for a metal's p."}, "notes": ["Our DFT code projects the states on free atoms' orbitals, made orthogonal by Löwdin's method, and our own script averages over energy, so counts and shares are approximate.", "A shell's centre is the mean energy of the middle 80% of its filled states, over all its element's atoms, and its marks are the means around their 10% and 90% points. Its count includes its share of the bonds, so a formally empty shell has one too.", "What a shell has below the lowest energy that is counted, as in the 2s bands of N, O and F, is left out, so its count can be short.", "Energies are from the valence-band top, and states are counted down to −12 eV, or −17 for Pb 6s and In 5s. A shell may have gaps between its marks, so its centre is a mean and needn't be a level. Weight in a distant band can pull a mark far out, and the centre too.", "The shares of the highest filled and the lowest empty state are means over any states that are degenerate with them. Those within 0.3 eV can differ, since a flatter band nearby can outweigh that state.", "The rest of the states lies in shells that aren't named, such as most elements' outer s, or in no orbital, as between the atoms.", "These states are calculated without spin–orbit coupling, which would split In 5p and Pb 6p.", "The remaining notes are on the crystal's structure and ground state.", "Without spin–orbit coupling, the gap in r²SCAN of a halide of Tl or Pb is typically about 10% too narrow.", "With spin–orbit coupling a gap in r²SCAN is usually too narrow, so it needn't be nearer the real one than the gap without."], "structure": {"cell": {"a": 5.661, "b": 5.748, "c": 7.29, "alpha": 111.31, "beta": 108.65, "gamma": 94.26}, "sites": [["Pb", "2i", 0.2465, 0.7847, 0.5238], ["In", "1a", 0, 0, 0], ["In", "1e", 0.5, 0.5, 0], ["F", "2i", 0.0382, 0.0998, 0.7567], ["F", "2i", 0.0478, 0.6465, 0.8205], ["F", "2i", 0.3917, 0.1312, 0.163], ["F", "2i", 0.4211, 0.2088, 0.5999]], "relaxed_in": "r²SCAN", "starting_structure": "a calculated one from the Alexandria database"}, "values": {"filled_shells": {"Pb 6s": {"electrons_per_atom": 1.9, "centre_eV": -5.96, "lower_mark_eV": -8.1, "upper_mark_eV": -1.9}, "Pb 6p": {"electrons_per_atom": 0.7, "centre_eV": -4.51, "lower_mark_eV": -5.7, "upper_mark_eV": -2.2}, "In 5s": {"electrons_per_atom": 1.1, "centre_eV": -2.03, "lower_mark_eV": -6.6, "upper_mark_eV": -0.1}, "In 5p": {"electrons_per_atom": 0.5, "centre_eV": -4.67, "lower_mark_eV": -5.7, "upper_mark_eV": -3.1}, "F 2p": {"electrons_per_atom": 5.6, "centre_eV": -4.04, "lower_mark_eV": -5.7, "upper_mark_eV": -3.0}}, "shares_within_0.3_eV_of_the_valence_band_top_percent": {"In 5s": 68, "F 2p": 25, "Pb 6p": 3, "In 5p": 1, "Pb 6s": 1, "the rest": 2}, "shares_within_0.3_eV_of_the_conduction_band_bottom_percent": {"Pb 6p": 52, "In 5p": 13, "In 5s": 13, "F 2p": 11, "Pb 6s": 1, "the rest": 10}, "shares_of_the_highest_filled_state_percent": {"In 5s": 70, "F 2p": 25, "Pb 6p": 3, "the rest": 2}, "shares_of_the_lowest_empty_state_percent": {"Pb 6p": 65, "F 2p": 10, "In 5s": 7, "In 5p": 7, "the rest": 11}}, "ground_state": {"method": "r²SCAN", "program": "our DFT code", "energy_above_hull_meV_per_atom": 63, "magnetic_order": "none"}, "run_times": {"this_property": ["Our DFT code, r²SCAN single point with density of states (12 atoms, 100 k-points, 1,089-point k-mesh for the density of states): 62 s on 16 vCPUs (Intel Xeon)."]}}